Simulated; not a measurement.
{"formula": "NbRhIrZn", "space_group": "F-43m", "property": "optical response and colour of a metal", "method": {"name": "r²SCAN", "program": "our DFT code", "known_error": "In our tests on 21 metals, its reflectance near 633 nm missed the measured one by 4 percentage points in the median, but by 19 to 28 in copper, TiN and AuAl₂, and in an earlier test by 38 in VN."}, "notes": ["The spectrum is that of independent particles, without local fields or spin–orbit coupling. The free electrons' damping isn't calculated, but taken as 0.1 eV. The transitions between bands are smeared by 0.1 eV, and their lifetimes, which would smooth peaks and dips, are left out.", "A reflectance is a flat surface's at normal incidence, and the colour is that of its mirror reflection in daylight. They and ε are means over polarisations. The film is free-standing and has that mean ε, and the sunlight is AM1.5G. The sphere is far smaller than the wavelength, and a value for a range is a mean over photon energy. The dip is the lowest clear local minimum from 390 to 750 nm, and its place is only rough.", "These are the figures of the magnetic order that is given, and can change much with that order. The plasma energy and colour can be far off if the moments are false.", "The lowest plasmon is taken as the first energy at which ε₁ rises through zero with an ε₂ under 2, or under 5 if that zero is sharp. The strongest peak of energy loss can lie far higher. Over 8 eV ε₁ often grazes zero, so the plasmon can be many eV wide, and another zero could have counted. Its energy hasn't been tested against measurement.", "The remaining notes are on the crystal's structure and ground state.", "The magnetic orders were compared without spin–orbit coupling, which is strong on Rh, and can change which is lowest."], "caution": "The crystal's structure or ground state is in some doubt; see the notes after the results.", "values": {"unscreened_plasma_energy_of_free_electrons_eV": 3.42, "lowest_plasmon_eV": 15.65, "interband_onset_eV": null, "reflectance_percent": {"450 nm": 53, "550 nm": 48, "633 nm": 51, "650 nm": 50}, "permittivity_at_633_nm": {"ε1": 16, "ε2": 23}, "dip_in_reflectance": {"wavelength_nm": 520, "reflectance_percent": 45}, "interband_ε2": {"0.5 eV": 51, "0.75 eV": 41, "1 eV": 25, "1.25 eV": 18, "1.5 eV": 19, "2 eV": 24, "3 eV": 33, "5 eV": 12}, "colour_CIELAB": {"L*": 76, "a*": 6, "b*": -4, "C*": 7}, "sunlight_absorbed_by_an_opaque_piece_percent": 47, "daylight_through_a_10_nm_film_percent": 21, "absorption_of_a_small_sphere_in_water_um2_per_um3": {"400 to 700 nm": 6.8, "700 to 1350 nm": 4.7}, "mean_interband_ε2_from_800_to_2500_nm": 29}, "structure": {"cell": {"a": 6.195}, "sites": [["Nb", "4a", 0, 0, 0], ["Rh", "4c", 0.25, 0.25, 0.25], ["Ir", "4d", 0.75, 0.75, 0.75], ["Zn", "4b", 0.5, 0.5, 0.5]], "relaxed_in": "r²SCAN", "starting_structure": "a calculated one from the Alexandria database"}, "ground_state": {"method": "r²SCAN", "program": "our DFT code", "energy_above_hull_meV_per_atom": 72, "magnetic_order": "ferromagnetic"}, "repeats": [{"of": "a metal's optical spectrum", "report": ["Where the record gives no value, any figure that this repeat has for it isn't a value either.", "Optical spectrum by independent particles, in VASP with r²SCAN, on the structure that r²SCAN relaxed in our DFT code, without local fields or spin–orbit coupling. It takes from our DFT code what the highest bands add to ε₁. The free electrons' damping isn't calculated, but taken as 0.1 eV. VASP smears the transitions by 0.17 eV, against 0.1 in our DFT code, so more of the lowest ones' absorption can show at 0.5 eV.", "The free electrons' plasma energy is 3.42 eV. The mean ε₁ first rises through zero at 0.98 eV, but with an ε₂ of 29 that is too damped to count as a plasmon. The lowest zero that is sharp, or has little loss, is the plasmon at 15.69 eV.", "The transitions between bands give a mean ε₂ of 52 at 0.5 eV, 27 at 1 eV, 23 at 2 eV, 33 at 3 eV and 12 at 5 eV. Up to 8 eV, it has a peak of 35 at 3.1 eV. It is already over 1 at 0.3 eV, the lowest energy that is looked at, so no onset is given. A clear window, in which it stays under 1 just above the plasmon, is looked for only where the plasmon lies under 5 eV.", "At 633 nm (1.96 eV) the mean ε is 15 + 23i, which carries no surface plasmon at this wavelength, so that the quality −ε₁/ε₂ counts as 0, and a flat surface reflects 51%, as a mean over polarisations.", "It reflects 53% at 450 nm, 48% at 550 nm and 50% at 650 nm, with a dip to 47% at 521 nm. In daylight that is a lightness L* of 76, with a* = 4 (red is positive and green negative) and b* = −4 (yellow is positive and blue negative), for a chroma of 6.", "An opaque piece absorbs 47% of sunlight (AM1.5G), and a free film 10 nm thick would pass 20% of daylight.", "A sphere of it in water, far smaller than the wavelength, has a cross-section for absorption, in μm² for each μm³, of 6.9 from 400 to 700 nm and 4.6 from 700 to 1350 nm, as means over photon energy. Between 0.5 and 5 eV its most prominent peak is at 2.28 eV, where it is 8.0 and ε is 11 + 19i. By 5 eV it has risen further, to 43. The sphere's plasmon needs ε₁ near −3.5 and a small ε₂.", "From 800 to 2500 nm the transitions between bands give a mean ε₂ of 29. Within that range their ε₂ is 52 at 0.5 eV, 40 at 0.75 eV, 27 at 1 eV, 19 at 1.25 eV and 19 at 1.5 eV.", "These values are from the mean of the spectra on several k-meshes, whose plasma energies are 3.4, 3.4 and 3.4 eV."]}], "notes_on_the_results": {"notes": ["The mean ε₁ first rises through zero at 1.03 eV, but with an ε₂ of 24 that is too damped to count as a plasmon. The lowest zero that is sharp, or has little loss, is the plasmon at 15.65 eV.", "Up to 8 eV, the mean ε₂ of the transitions between bands has local peaks of 24 at 2.0 eV and 37 at 3.2 eV. It is already over 1 at 0.3 eV, the lowest energy that is looked at, so no onset is given. A clear window, in which it stays under 1 just above the plasmon, is looked for only where the plasmon lies under 5 eV.", "Between 0.5 and 5 eV, a small sphere of it in water absorbs with its most prominent peak at 2.28 eV, where its cross-section for each volume is 8.7 μm² per μm³ and ε is 9.8 + 19i. By 5 eV that cross-section has risen further, to 43. The sphere's plasmon needs ε₁ near −3.5 and a small ε₂.", "The remaining notes are on the crystal's structure and ground state.", "DFT often gives a metal weak moments that the real one lacks, so this one's may not be real."]}, "run_times": {"this_property": ["Our DFT code, r²SCAN single point with independent-particle optics (4 atoms, 16×16×16 k-mesh, 66 bands, k·p interpolation between the k-points, spin-polarised): 1.9 min on 4 vCPUs (Intel Xeon)."]}}